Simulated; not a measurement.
{"formula": "La4RuPd3", "space_group": "Pmm2", "property": "relaxed structure and formation energy", "method": {"name": "r²SCAN", "program": "dft", "known_error": "On alloys and other crystals with few anions or none in our tests, it missed measured formation enthalpies by 0.05 eV per atom and volumes by 1.5% on average. Its competing phases and elements may have used one too. Put on one zero, their energies agreed within 0.13 meV per atom in nine of ten, but about one magnetic run in fifty ended in another state."}, "notes": ["A learned potential took the relaxation's first steps, and DFT finished it. No distortion of lower symmetry was looked for, except any that an order of spins or orbitals brings, so the crystal may be unstable against one.", "The hull is built from a list of measured and predicted phases of these elements, in the same method. Most of those were relaxed by a learned potential and then loosely by DFT, which in a few left the potential's cell as it was.", "In our tests the cohesive energies of 22 transition metals missed by 0.4 eV per atom on average, and a compound carries its elements' errors in proportion.", "The states at the Fermi level are averaged over about 0.1 eV.", "A label such as La1 counts that element's sites, in the structure's order.", "Our list of phases has no other structure of this formula, so none was compared."], "values": {"formation_energy_eV_per_atom": -0.692, "energy_above_hull_meV_per_atom": 2, "cohesive_energy_eV_per_atom": 4.98, "band_gap_eV": 0.0, "states_at_fermi_level_per_eV_per_atom": 0.63, "unenhanced_sommerfeld_coefficient_mJ_per_K2_per_mol_of_atoms": 1.49, "density_g_per_cm3": 8.11, "volume_Å3_per_atom": 24.96, "magnetic_order": "none", "dimensions_of_bonding": 3, "is_polar": true, "nearest_neighbours_Å": {"La–Ru": 2.46, "Pd–Pd": 2.94, "La–Pd": 3.03}, "neighbours": {"La1": "1 Ru at 2.46 Å, 6 Pd (4 at 3.18 and 2 at 3.30 Å) and 8 La (4 at 3.76, 2 at 3.92 and 2 at 3.96 Å)", "La2": "7 Pd (2 at 3.03, 1 at 3.07 and 4 at 3.10 Å) and 8 La (2 at 3.92, 2 at 3.96 and 4 at 4.03 Å)", "La3": "5 Pd (4 at 3.09 and 1 at 3.13 Å), 2 Ru at 3.25 Å and 8 La (2 at 3.69, 2 at 3.96 and 4 at 4.03 Å)", "La4": "3 Pd (1 at 3.04 and 2 at 3.12 Å), 4 Ru at 3.07 Å and 8 La (2 at 3.69, 4 at 3.76 and 2 at 3.96 Å)", "Ru": "7 La (1 at 2.46, 4 at 3.07 and 2 at 3.25 Å) and 2 Pd at 3.17 Å", "Pd1": "7 La (1 at 3.07, 4 at 3.09 and 2 at 3.12 Å) and 2 Ru at 3.17 Å", "Pd2 and Pd3": "2 Pd at 2.94 Å and 7 La at 3.03 to 3.30 Å"}, "shortest_distances_of_other_pairs_Å": {"Ru–Ru": 3.96}, "lowest_mixture_of_other_formulas": [{"formula": "LaPd", "space_group": "Cmcm", "share_of_atoms": 0.75, "formation_energy_eV_per_atom": -0.844, "structure_is_from": "the Materials Project"}, {"formula": "LaRu", "space_group": "P6_3/mmc", "share_of_atoms": 0.25, "formation_energy_eV_per_atom": -0.244, "structure_is_from": "OQMD"}], "energy_above_that_mixture_meV_per_atom": 2}, "structure": {"cell": {"a": 3.958, "b": 4.666, "c": 10.813}, "sites": [["La", "1a", 0, 0, 0], ["La", "1b", 0, 0.5, 0.2908], ["La", "1c", 0.5, 0, 0.5337], ["La", "1d", 0.5, 0.5, 0.7977], ["Ru", "1a", 0, 0, 0.7723], ["Pd", "1b", 0, 0.5, 0.5744], ["Pd", "1c", 0.5, 0, 0.2442], ["Pd", "1d", 0.5, 0.5, 0.0791]], "relaxed_in": "r²SCAN", "before_relaxation": {"source": "a calculated one from the Alexandria database", "space_group": "Pmm2", "cell": {"a": 3.957, "b": 4.661, "c": 10.896}, "sites": [["La", "1a", 0, 0, 0], ["La", "1b", 0, 0.5, 0.2878], ["La", "1c", 0.5, 0, 0.531], ["La", "1d", 0.5, 0.5, 0.7921], ["Ru", "1a", 0, 0, 0.7576], ["Pd", "1b", 0, 0.5, 0.5676], ["Pd", "1c", 0.5, 0, 0.2415], ["Pd", "1d", 0.5, 0.5, 0.0735]]}}, "notes_on_the_results": {"notes": ["The formation energy is relative to double hcp La, hcp Ru and fcc Pd (ferromagnetic in r²SCAN, unlike the real metal; the moments lower it by about 10 meV per atom).", "The relaxed crystal is itself among the listed phases, one from Alexandria.", "No lower state came from starting with parallel or opposed spins."]}, "run_times": {"relaxation_and_ground_state": ["The learned potential PET-MAD, first guess at the structure, which DFT may not use (8 atoms): 13 s on 4 vCPUs (AMD EPYC).", "r²SCAN single point, 10 runs (8 atoms): from 17 s (192 k-points, light settings) to 49 s (432 k-points) on 4 vCPUs (AMD EPYC), summing to 5.5 min.", "r²SCAN single point, 2 runs (16 atoms, 96 k-points, spin-polarised, light settings): 38 to 50 s each on 16 vCPUs (AMD EPYC).", "r²SCAN relaxation (8 atoms, 192 k-points, 7 steps): 21 s on 16 vCPUs (AMD EPYC).", "r²SCAN single point with band energies (8 atoms, 210 k-points, bands at 225 k-points): 23 s on 16 vCPUs (AMD EPYC).", "Together these used 58 vCPU-minutes."]}}